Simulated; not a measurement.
{"formula": "Sc2ZrPd3", "space_group": "Cmmm", "property": "orbital make-up of the electronic states", "method": {"name": "r²SCAN, with Löwdin's projections of the states", "program": "our DFT code", "known_error": "In our tests on 61 crystals, our DFT code and VASP agreed within 0.05 eV on a centre and 1 point on a share nine times in ten, but another choice of orbitals often changes a share by 10 to 60% of itself, and typically moves a centre by 0.1 eV, or by 0.3 for an early metal's d and 0.7 for a metal's p."}, "notes": ["Our DFT code projects the states on free atoms' orbitals, made orthogonal by Löwdin's method, and our own script averages over energy, so counts and shares are approximate.", "A shell's centre is the mean energy of the middle 80% of its filled states, over all its element's atoms, and its marks are the means around their 10% and 90% points. Its count includes its share of the bonds, so a formally empty shell has one too.", "Energies are from the Fermi level, and states are counted down to −12 eV, or −17 for Sc 3d and Zr 4d. A shell may have gaps between its marks, so its centre is a mean and needn't be a level. Weight in a distant band can pull a mark far out, and the centre too.", "Densities of states are of both spins, and are converged to about 5%, except beside narrow peaks and in dips. Those at the Fermi level are averaged over about 0.1 eV, so beside a steep edge they take in its tail.", "The rest of the states lies in shells that aren't named, such as most elements' outer s, or in no orbital, as between the atoms. Most metals' empty p shells aren't projected on, so their neighbours' counts and shares take in part of that weight.", "The d shell of Sc is wide enough to take in part of the neighbours' states, so its weight in the filled states and at the Fermi level can be too high."], "values": {"filled_shells": {"Sc 3d": {"electrons_per_atom": 1.7, "centre_eV": -2.44, "lower_mark_eV": -4.6, "upper_mark_eV": -0.3}, "Zr 4d": {"electrons_per_atom": 2.9, "centre_eV": -2.58, "lower_mark_eV": -4.8, "upper_mark_eV": -0.2}, "Pd 4d": {"electrons_per_atom": 9.2, "centre_eV": -3.79, "lower_mark_eV": -4.7, "upper_mark_eV": -2.5}}, "states_at_the_fermi_level_per_eV_per_atom": 0.81, "mean_states_per_eV_per_atom_in_ranges_from_the_fermi_level": {"−1.5 to 0 eV": 0.54, "−0.3 to 0 eV": 0.71, "0 to 0.3 eV": 0.87, "0 to 1.5 eV": 1.19}, "shares_at_the_fermi_level_percent": {"Sc 3d": 33, "Zr 4d": 29, "Pd 4d": 15, "the rest": 22}, "states_at_the_fermi_level_per_eV_per_atom_of_its_element": {"Sc 3d": 0.81, "Zr 4d": 1.42, "Pd 4d": 0.25}}, "structure": {"cell": {"a": 4.702, "b": 14.167, "c": 3.27}, "sites": [["Sc", "4i", 0, 0.3318, 0], ["Zr", "2a", 0, 0, 0], ["Pd", "2c", 0.5, 0, 0.5], ["Pd", "4j", 0, 0.1662, 0.5]], "relaxed_in": "r²SCAN", "starting_structure": "a calculated one from the Alexandria database"}, "ground_state": {"method": "r²SCAN", "program": "our DFT code", "energy_above_hull_meV_per_atom": 39, "magnetic_order": "none"}, "notes_on_the_results": {"notes": ["Within 1.5 eV of the Fermi level the density of states, per eV and atom and averaged over about 0.1 eV, is highest (1.56) at +0.80 eV. Within 1.5 eV of the Fermi level it is lowest (0.36) at −1.30 eV."]}, "run_times": {"this_property": ["Our DFT code, r²SCAN single point with density of states (6 atoms, 704 k-points, 4,500-point k-mesh for the density of states): 21 s on 16 vCPUs (AMD EPYC)."]}}